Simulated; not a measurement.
{"formula": "Cd12Ge17B8O58", "space_group": "P-4", "property": "relaxed structure and ground state", "method": {"name": "r²SCANh", "program": "dft", "in_general": "The crystal is relaxed with density functional theory in a plane-wave PAW code, using r²SCANh, a hybrid of r²SCAN with a tenth of exact exchange, with spin. DFT starts from a learned potential's guess (PET-MAD or PET-OMat) where that lies near the starting structure, and from the starting structure too where the guess goes far. A few collinear magnetic orders are tried wherever a moment survives, and the relaxation keeps the starting symmetry unless such an order lowers it. All this is at 0 K, for perfectly ordered crystals, without zero-point energy, spin–orbit coupling, a Hubbard U or long-range dispersion forces. Here r²SCAN relaxes each crystal first and searches its magnetic orders. r²SCANh then relaxes it again on a coarser k-mesh, and its energy is corrected to the usual mesh by the change that r²SCAN shows between the two. That leaves an error of about 2 meV per atom in an insulator, and up to 20 in a metal. Where both functionals give a crystal no moments and a gap of over 0.15 eV, and r²SCAN shows that the coarser mesh displaces its structure, that is corrected in the same way."}, "structure": {"cell": {"a": 14.929, "c": 4.693}, "sites": [["Cd", "4h", 0.0109, 0.3243, 0.4858], ["Cd", "4h", 0.1066, 0.8536, 0.489], ["Cd", "4h", 0.2458, 0.6386, 0.4978], ["Ge", "1a", 0, 0, 0], ["Ge", "4h", 0.1043, 0.514, 0.9997], ["Ge", "4h", 0.1917, 0.2831, 0.0001], ["Ge", "4h", 0.2166, 0.4226, 0.4981], ["Ge", "4h", 0.3552, 0.4629, 0.9924], ["B", "4h", 0.0273, 0.1849, 0.9601], ["B", "4h", 0.1185, 0.7078, 0.9728], ["O", "2g", 0, 0.5, 0.175], ["O", "4h", 0.0217, 0.0951, 0.7986], ["O", "4h", 0.0342, 0.1783, 0.2559], ["O", "4h", 0.0503, 0.7663, 0.8474], ["O", "4h", 0.1022, 0.6181, 0.8301], ["O", "4h", 0.1069, 0.2276, 0.8149], ["O", "4h", 0.1131, 0.433, 0.7312], ["O", "4h", 0.1215, 0.7066, 0.2724], ["O", "4h", 0.1431, 0.3491, 0.2667], ["O", "4h", 0.1856, 0.5196, 0.2683], ["O", "4h", 0.2052, 0.7383, 0.8348], ["O", "4h", 0.2566, 0.329, 0.727], ["O", "4h", 0.2813, 0.5029, 0.7276], ["O", "4h", 0.3125, 0.3945, 0.2619], ["O", "4h", 0.3992, 0.5585, 0.1622]], "relaxed_in": "r²SCANh", "starting_structure": "a measured one from the Crystallography Open Database", "before_relaxation": {"space_group": "P-4", "cell": {"a": 14.928, "c": 4.697}, "sites": [["Cd", "4h", 0.0108, 0.3253, 0.4838], ["Cd", "4h", 0.1064, 0.8537, 0.4898], ["Cd", "4h", 0.2461, 0.6383, 0.4972], ["Ge", "1a", 0, 0, 0], ["Ge", "4h", 0.1045, 0.5136, 0.9999], ["Ge", "4h", 0.192, 0.2827, 0.0009], ["Ge", "4h", 0.2168, 0.4223, 0.4981], ["Ge", "4h", 0.3553, 0.4624, 0.9927], ["B", "4h", 0.0276, 0.1849, 0.9626], ["B", "4h", 0.118, 0.7074, 0.9736], ["O", "2g", 0, 0.5, 0.1767], ["O", "4h", 0.0213, 0.0948, 0.7983], ["O", "4h", 0.0342, 0.1784, 0.2575], ["O", "4h", 0.0495, 0.7655, 0.8474], ["O", "4h", 0.1024, 0.6172, 0.8295], ["O", "4h", 0.1074, 0.2267, 0.8151], ["O", "4h", 0.1132, 0.4326, 0.7297], ["O", "4h", 0.1213, 0.706, 0.2741], ["O", "4h", 0.1432, 0.3491, 0.2665], ["O", "4h", 0.1862, 0.5193, 0.2697], ["O", "4h", 0.2052, 0.7373, 0.8346], ["O", "4h", 0.257, 0.3288, 0.7271], ["O", "4h", 0.2814, 0.5031, 0.7265], ["O", "4h", 0.3128, 0.394, 0.2634], ["O", "4h", 0.3988, 0.5584, 0.1622]]}}, "values": {"volume_Å3_per_atom": 11.01, "density_g_per_cm3": 5.71, "formation_energy_eV_per_atom": -1.902, "band_gap_eV": 3.65, "least_direct_gap_eV": 3.85, "magnetic_order": "none"}, "measured": ["The calculation began from the structure of COD 4326212 (Xu et al., Inorganic Chemistry, 2011, doi:10.1021/ic2008254)."], "notes_on_the_results": {"notes": ["Relaxed Cd₁₂Ge₁₇B₈O₅₈: space group P-4, 95 atoms in the primitive cell, 11.01 Å³ per atom, 5.71 g/cm³", "Neighbours: Cd1 and Cd3 have 7 O at 2.26 to 2.67 Å [1 more O at 3.01 to 3.03 Å]. Cd2 has 8 O at 2.29 to 2.79 Å. Ge1, Ge2, Ge3 and Ge5 have 4 O at 1.74 to 1.77 Å [GeO₄ tetrahedron, angles 103 to 122°]. Ge4 has 6 O at 1.86 to 1.90 Å [GeO₆ octahedron, angles 85 to 95°]. B1 and B2 have 4 O at 1.40 to 1.54 Å. O1 and O15 have 2 Ge at 1.76 to 1.77 Å (125 to 127° apart). O2, O5 and O6 have 1 B at 1.51 to 1.54 Å, 1 Ge at 1.74 to 1.75 Å (B–O–Ge 117 to 126°) and 2 Cd at 2.31 to 2.67 Å. O3 and O8 have 1 B at 1.40 to 1.41 Å and 3 Cd at 2.26 to 2.46 Å. O4 has 2 B at 1.46 and 1.47 Å (134° apart) and 2 Cd at 2.29 and 2.35 Å. O7, O9, O10, O12 and O13 have 2 Ge at 1.75 to 1.90 Å (120 to 123° apart) and 1 Cd at 2.26 to 2.51 Å. O11 has 1 B at 1.52 Å, 1 Ge at 1.75 Å (B–O–Ge 124°) and 2 Cd at 2.26 and 2.79 Å. O14 has 2 Ge at 1.75 and 1.86 Å (126° apart) and 1 Cd at 2.59 Å. The shortest Cd–B distance is 3.00 Å, Ge–Ge 3.14 Å, Cd–Cd 3.18 Å and Cd–Ge 3.25 Å.", "Formation energy: −1.902 eV per atom, from hcp Cd (space group P6_3/mmc), Ge (space group Fd-3m), α-rhombohedral B (space group R-3m) and O₂ molecules.", "Magnetism: no moments.", "r²SCAN had relaxed the crystal to 11.10 Å³ per atom.", "Band gap (r²SCANh): 3.65 eV, indirect, from R to Γ. The least direct gap is 3.85 eV, at Γ. On this structure r²SCAN's gap is 2.77 eV, and its least direct gap is 2.97 eV."]}, "run_times": {"this_calculation": ["The learned potential PET-MAD, first guess at the structure, which DFT may not use (95 atoms): 30 s on 4 vCPUs (Intel Xeon).", "r²SCAN single point, 3 runs (95 atoms): from 49 s (12 k-points, spin-polarised) to 98 s (40 k-points) on 16 vCPUs, summing to 3.8 min.", "r²SCAN single point (95 atoms, 4 k-points): 38 s on 4 vCPUs (AMD EPYC).", "r²SCAN relaxation (95 atoms, 12 k-points, 6 steps): 2.6 min on 16 vCPUs (Intel Xeon).", "r²SCANh relaxation (95 atoms, 4 k-points, 5 steps): 1.9 min on 32 vCPUs (AMD EPYC).", "r²SCAN single point with band energies, 3 runs (95 atoms, 12 k-points): from 53 s (bands at 9 k-points) to 3.0 min (bands at 24 k-points) on 16 vCPUs, summing to 6.5 min.", "r²SCANh single point with band energies (95 atoms, 4 k-points, bands at 1 k-point): 63 s on 32 vCPUs (AMD EPYC).", "Together these used 5.1 vCPU-hours."]}}